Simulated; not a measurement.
{"property": "adsorption energy", "adsorbate": "TaI5", "adsorbate_name": "tantalum pentaiodide", "adsorbate_formula": "I5Ta", "surface": "α-cristobalite SiO₂(101) with 4.9 single silanols per nm²", "series": ["Adsorption of compounds of Ta on α-cristobalite SiO₂(101) with 4.9 single silanols per nm², changing the ligands", "Adsorption of TaI5 on the metals, nitrides and oxides that meet in selective deposition, changing the surface"], "definition": "The energy of the slab with one adsorbate, less those of the relaxed clean slab and the free adsorbate, so that a negative one means binding. It has no zero-point, thermal or spin–orbit term.", "method": "Plane-wave PAW DFT, with a dipole correction and Gaussian smearing of 0.01 eV, extrapolated to none. r²SCAN+rVV10 relaxed the slabs at a cutoff of 570 eV with the Γ point. rev-vdW-DF2, RPBE-D3, HSE06-D3 and ωB97M-V are self-consistent single points on those structures, at 510 eV (570 for ωB97M-V). D3 is the dftd3 library's, with zero damping for RPBE and Becke–Johnson damping for HSE06. The free adsorbate is in a box, at Γ. The DFT code's cutoffs are the middle of a smooth edge, and its single points have its search for lower electronic states. The slab's runs have no spin, and that with the adsorbate was tested for a magnetic state.", "slab": "The slab was cut from the bulk crystal, with two sheets of tetrahedra. Its lowest layers are held at the bulk's places, and their cut bonds are capped with H. Its top was annealed with the learned potential PET-MAD-S 1.6, and r²SCAN+rVV10 then chose among several forms. Its cell has 64 O, 32 Si and 16 H, and one adsorbate on one side, which is 0.61 per nm².", "search": "The learned potential PET-MAD with D3 and another learned potential proposed poses from 208 starts and 48 further moves. DFT took a few steps in 10 trials, and went on to relax 4. The search was for the whole molecule, and didn't look for its reactions, whose products may lie much lower. Starts were put in contact, so a barrier may lie between the gas and a structure here.", "known_errors": "Against 14 measured energies of small molecules on hydroxylated silica, r²SCAN+rVV10 failed our check. It missed them by 0.51 eV on average (95% of their mean), mostly binding too strongly, and changes between like cases by 0.30 eV (326%). The other methods' errors in the energies were 83% in rev-vdW-DF2, 78% in RPBE-D3, 101% in HSE06-D3 and 93% in ωB97M-V. All but one of those cases set a powder against the best site of a small patch of glass, which has deep hollows and strained Si. They leave out additions across a Si–O bond, by a rule made after the first results. On quartz, the one crystal, r²SCAN+rVV10's error was 5%. None of those adsorbates had I or Ta. In 76 adsorptions of molecules on silicon and, less often, its oxide and nitride, mostly weak ones, the mean differences from our values corrected to CCSD(T) were 8% (0.05 eV) for r²SCAN+rVV10, 10% for rev-vdW-DF2, 12% for ωB97M-V, 15% for RPBE-D3 and 17% for HSE06-D3. In 70 random cases, two searches that were at least as thorough as this one differed by over 0.05 eV in five (by up to 1.2 eV, or about 50%), and in a sixth only one of them found a minimum with the molecule whole. So a lower structure is missed in a few per cent or more. In 25 cases, 1.3 to 2 times the area moved the energy by 0.02 eV on average (1%), and 0.19 at most. In 27 cases on nine crystalline faces, a slab half as thick again moved it by 0.01 eV on average (1%) and 0.08 at most, but on rutile TiO₂(110) the thickness moved it by up to 0.3 eV (12%).", "adsorption_energy_eV": {"r²SCAN+rVV10": -1.13, "rev-vdW-DF2": -0.92, "RPBE-D3": -0.89, "HSE06-D3": -1.44, "ωB97M-V": -1.26}, "agreement": "The 5 functionals agree on the sign. They span 0.55 eV, or 49% of r²SCAN+rVV10's value.", "log10_of_the_desorption_rate_per_s": {"about": "Only an estimate, which takes the binding energy for the barrier. Its prefactor of 1e16 per second is assumed, and could be off by two or three powers of ten. Each 0.1 eV of error in the energy is about another, and r²SCAN+rVV10 mostly binds too strongly, so the true rate is probably higher, and may lie outside the range. A reaction may come first.", "150 °C": {"r²SCAN+rVV10": 3, "range_over_the_functionals": [-1, 5]}, "300 °C": {"r²SCAN+rVV10": 6, "range_over_the_functionals": [3, 8]}}, "in_r²SCAN+rVV10": {"geometry": {"about": "A bond here is a distance within 0.4 Å of the sum of two covalent radii, or 0.3 Å with H.", "binding": "Its Ta is bonded to 1 O of the surface. It accepts 3 hydrogen bonds.", "bonds_to_the_surface": {"adsorbate Ta (which had bonds to 5 I) to surface O (which had bonds to 1 H and 1 Si)": {"ang": [2.3], "bond_index_ICOBI": [0.29]}}, "hydrogen_bonds_ang": [{"surface O–H···I": 2.62}, {"surface O–H···I": 2.71}, {"surface O–H···I": 2.83}], "height_of_its_lowest_I_over_the_outermost_O_ang": 1.33, "its_most_changed_bonds_free_and_adsorbed_ang": {"I–Ta": [[2.646, 2.77], [2.706, 2.805], [2.646, 2.684], [2.706, 2.68]]}, "largest_move_in_the_slab_but_for_H_ang": {"O": 0.48}, "shortest_distance_to_its_periodic_images_ang": 7.73}, "parts_of_the_energy_eV": {"straining_the_slab": 0.42, "straining_the_adsorbate": 0.47, "joining_the_two_in_those_shapes": -2.02}, "rVV10's_term_within_the_whole_eV": -0.56, "bader_charges_e": {"net_on_the_adsorbate's_atoms": 0.07, "at_its_closest_bonds_before_and_after": {"adsorbate Ta (which had bonds to 5 I)": [1.9, 2.05], "surface O (which had bonds to 1 H and 1 Si)": [-1.45, -1.46]}}, "dipole_of_the_free_adsorbate_debye": 0.01, "shift_of_the_vacuum_level_on_adsorption_eV": -0.03, "vibrations": {"about": "Harmonic and unscaled. The slab is fixed but for atoms bonded to the adsorbate (unless 6.5 or more times as heavy as their partner), so some modes are partly the slab's. The zero-point change is with all of it fixed. The adsorbed list has only modes with over 12% of their kinetic energy on the adsorbate, so it may lack the Ta–O stretching against the surface, in which mostly the slab's lighter atom moves. Modes against the surface are rough, and those under 100 cm⁻¹ aren't listed.", "free_per_cm": [213, 212, 192, 172, 132], "adsorbed_per_cm": [203, 186, 185, 153, 119], "change_of_zero_point_energy_on_adsorption_eV": 0.01}, "other_relaxed_structures": [{"binding": "Its Ta is bonded to 1 O of the surface. It accepts 1 hydrogen bond.", "closest_bonds": ["adsorbate Ta (which had bonds to 5 I) to surface O (which had bonds to 1 H and 1 Si), 2.34 Å"], "energy_from_the_same_zero_eV": -1.1}, {"binding": "No atom of it is within bonding distance of the surface. It accepts 1 hydrogen bond.", "energy_from_the_same_zero_eV": -0.73}], "structure": {"about": "In Å, from the slab's nearest atom, with z along the outward normal.", "cell_ang": [[12.857, 0.0, 0.0], [-2.052, 12.692, 0.0], [0.0, 0.0, 29.0]], "adsorbate": ["Ta 0.42 0.64 2.17", "I 2.95 1.10 1.41", "I 1.16 -2.04 2.50", "I 0.75 1.30 4.69", "I -2.16 -0.27 2.58", "I -0.46 3.03 1.32"], "nearest_atoms_of_the_slab": ["O 0.00 0.00 0.00", "H -3.42 -0.44 0.29", "H 3.15 -2.60 0.75", "H -0.06 -0.97 -0.08", "H 0.13 -3.50 0.30", "O 1.28 1.77 -1.48", "O -0.08 -3.10 -0.55", "O -3.78 -0.03 -0.51", "H -3.73 2.43 0.19", "O -1.34 1.54 -1.80", "O 3.59 -3.06 0.01", "Si 0.04 0.76 -1.51", "O 5.55 3.06 -0.44", "O 3.80 2.01 -2.16", "O -2.47 4.93 -1.38"]}}, "orbital_levels_from_the_vacuum_eV": {"about": "A thin slab's edges differ from a thick crystal's, and may be those of either face. An empty level within 1.2 eV of the vacuum is left out.", "r²SCAN+rVV10": {"clean_slab_over_the_whole_zone": {"highest_filled": -8.31, "lowest_empty": -1.59}, "free_adsorbate": {"highest_filled": -6.48, "lowest_empty": -4.44}, "with_the_adsorbate_on_the_mesh": {"highest_filled": -6.37, "lowest_empty": -4.58, "shares_of_those_on_the_adsorbate": [0.94, 0.95]}}, "HSE06": {"clean_slab_over_the_whole_zone": {"highest_filled": -9.17, "lowest_empty": -1.4}, "free_adsorbate": {"highest_filled": -6.89, "lowest_empty": -4.24}, "with_the_adsorbate_on_the_mesh": {"highest_filled": -6.76, "lowest_empty": -4.35, "shares_of_those_on_the_adsorbate": [0.94, 0.95]}}}, "runs_below": "They are those on the slab with its adsorbate, and any that ran out of memory. The references' had like inputs, and are left out with their warnings. The first steps were stopped after six on purpose, which the DFT code can call a failure.", "run_times": ["relaxations with a learned potential, and not DFT (118 atoms): 30 s on one shared H100.", "search for poses with the learned potential PET-MAD-S 1.6.0 and D3 (118 atoms): 1,684 s on 16 vCPUs (AMD EPYC).", "r²SCAN+rVV10 first steps from several poses in the DFT code, 3 runs (118 atoms): 196 to 463 s each on 8 vCPUs (AMD EPYC).", "r²SCAN+rVV10 relaxation, 4 runs (118 atoms): 110 to 301 s each on 8 vCPUs (AMD EPYC, Intel Xeon).", "r²SCAN+rVV10 forces at displaced structures, for vibrations, in the DFT code (118 atoms): 2,261 s on 8 vCPUs (AMD EPYC).", "run in the DFT code that needed more memory, 3 runs: 188 to 227 s each on 8 vCPUs (AMD EPYC).", "r²SCAN+rVV10 single point, 3 runs (118 atoms): 98 to 147 s each on 16 vCPUs (AMD EPYC).", "rev-vdW-DF2 and RPBE single points (118 atoms): 57 s on 8 vCPUs (Intel Xeon).", "HSE06 single point (118 atoms): 13 s on one H200.", "ωB97M-V single point (118 atoms): 23 s on one H200."]}